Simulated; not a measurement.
{"formula": "RbH", "space_group": "Fm-3m", "property": "point defect", "of": {"defect": "Rb vacancy"}, "method": {"name": "r²SCAN+rVV10 supercell at one k-point, searched from several starting structures in PBEsol, corrected for its size, and set against HSE06's band edges", "program": "VASP 6.6.1, with our DFT code for the band edges and the permittivity, and pydefect 0.10.1 for the correction"}, "notes": ["Charges from +3 to −1 were calculated, in a supercell of 54 atoms whose images lie 12.6 Å apart. There, at one mean-value k-point, away from Γ, VASP relaxed 13 defect structures with PBEsol, and then, with r²SCAN+rVV10, the best at each charge that the defect held. A relaxation stops, often at its first step in the second functional, once it is predicted to gain under 4 meV more in the first or 8 meV in the second, and that gain is counted. One that runs out of steps may have up to 50 meV left. The size correction (after Kumagai and Oba) uses a static permittivity of 7.2.", "The remaining notes are on the crystal's structure and ground state.", "The gap in r²SCAN+rVV10 is typically 20 to 30% too narrow, by our tests."], "caution": "Some of these results are doubtful; see the notes after them.", "values": {"host_band_gap_eV": 3.9, "stable_charges": [1, -1], "further_charges_may_be_stable": true, "transition_levels": [{"charges": "+1/-1", "above_valence_band_eV": 1.92, "below_conduction_band_eV": 1.98}], "formation_energy_with_fermi_level_at_valence_band_top_eV": {"+1": 0.07, "-1": 3.91}, "formation_energy_with_fermi_level_in_mid_gap_eV": 1.96, "growth_for_these_energies": {"chemical_potentials_from_elements_at_0_K_eV": {"Rb": 0.0}, "in_equilibrium_with": ["elemental Rb"]}}, "structure": {"cell": {"a": 5.948}, "sites": [["Rb", "4a", 0, 0, 0], ["H", "4b", 0.5, 0.5, 0.5]], "relaxed_in": "r²SCAN+rVV10", "starting_structure": "a measured one, of the deuterated compound, from the Crystallography Open Database"}, "ground_state": {"method": "r²SCAN+rVV10", "program": "our DFT code", "energy_above_hull_meV_per_atom": 0, "magnetic_order": "none"}, "notes_on_the_results": {"notes": ["Aligned by the mean electrostatic potential, HSE06's valence-band top lies 0.43 eV below r²SCAN+rVV10's, and its conduction-band bottom 0.26 eV above r²SCAN+rVV10's, whose gap is 3.22 eV with the supercell's settings. Unless it is said below, a deep level stays put while those edges move, so its depth changes by that edge's shift.", "The level (+1/−1) takes more than one electron at once (negative U), and there the charge 0 lies 0.41 eV higher with its hole self-trapped (and its self-interaction taken out).", "At a charge of −1, its 6 nearest H (at first 2.97 Å away) move about 0.25 Å outwards. At a charge of +1, one H atom nearby moves 2.2 Å towards the site, and then has 1 H at 0.76 Å, while one other H atom moves 2.2 Å towards the site.", "By these energies the crystal can't form from H₂ at 1000 K and 1 bar (−0.71 eV for H), so the growth that needs the least of that gas is taken, whether or not it is the best.", "The following capture's numbers are only for information, and aren't settled, since one of its two states is never stable. At a charge of 0 the defect can capture an electron from the conduction-band bottom, which frees 2.39 eV. The atoms then rearrange, by 6.1 amu^½ Å in mass-weighted distance, and give 2.58 eV to phonons, which is more than that, so it gives off no light. Of that relaxation, 0.31 eV is the correction for the cell's size, mostly for the ions' polarisation beyond it. The motion and its forces are only those within the cell. An atom moves by 1.5 Å or more, so that distance is too long if a like site lies nearer. By the forces that set off that motion, the phonons' mean energy is 49 meV, and so the Huang–Rhys factor is 53. The two states' parabolas cross 0.00 eV up, which is the classical barrier to capture without light. Any error in HSE06's gap passes into these energies. This capture is at the level (0/−1), 1.51 eV above the valence-band top and 2.39 eV below the conduction-band bottom. That isn't among the levels above, since the state at a charge of 0 misses being stable by 0.41 eV where it comes nearest. In that state the hole traps itself. Two H that were 4.55 Å apart move by 1.9 and 2.0 Å, and join into H₂ with a bond of 0.78 Å. The unpaired electron lies in and around the two sites that they came from, and the two H have 7% of the part of its orbital that lies within spheres about the atoms.", "At a charge of 0 the hole is trapped on the sites of two H that were 4.55 Å apart and have joined into H₂, and its level is taken to move with the valence-band top. The orbital beside those two H is unlike the valence band's, so a better functional would move the two differently, and the energy is less certain than usual. Zero-point motion, which is large for H, is left out.", "The charge 0 misses being stable by hardly more than its level is taken to move, if at all, so it may be stable, and the negative U isn't settled.", "With the Fermi level at the valence-band top, the formation energy is 2.40 eV at a charge of 0. By these runs that charge is never stable.", "Only the nearest neighbours are listed, so longer bonds may be left out. HSE06 often makes so wide a gap too narrow, by a few tenths of an eV or, in the widest, by over 2 eV, so levels may lie further from one edge or both than is given, and one just inside the true gap may be missed. The edges' error also passes into the formation energies of charged states, and of those with a shallow or localised carrier.", "The remaining notes are on the crystal's structure and ground state.", "Learned potentials relaxed some other structures of this formula and put them higher, and DFT didn't calculate them, so one may still be lower."], "on_the_method": {"known_error": "This sort of defect wasn't checked systematically, but donors' levels deeper than 0.1 eV were 0.4 eV from measured ones on average, and anion vacancies' 0.6 eV; formation energies were 0.5 eV off for Schottky and Frenkel pairs, nearly all in halides, and a like calculation of neutral oxygen vacancies was 0.8 eV off."}}, "run_times": {"this_property": ["Our DFT code, r²SCAN single point, 2 runs (2 atoms): 3 s (6×6×6 k-mesh) and 4 s (9×9×9 k-mesh) on 4 vCPUs (AMD EPYC).", "Our DFT code, r²SCAN single point with band energies, 2 runs (2 atoms, 6×6×6 k-mesh): 4 s (bands at 47 k-points) and 4 s (bands at 3 k-points) on 4 vCPUs.", "Our DFT code, HSE06 single point with band energies (2 atoms, 5×5×5 k-mesh, bands at 1 k-point): 5 s on 16 vCPUs (AMD EPYC).", "Our DFT code, r²SCAN single point with band energies (2 atoms, 7×7×7 k-mesh, bands at 4 k-points): 4 s on 4 vCPUs (AMD EPYC).", "Our DFT code, r²SCAN DFPT Γ-point phonons, permittivity and Born charges with their ground state (2 atoms, 6×6×6 k-mesh, further k-points of its own for the field's response): 8 s on 4 vCPUs (AMD EPYC).", "pydefect, finite-size charge corrections, 23 runs: 2 to 3 s each on 4 vCPUs (AMD EPYC), summing to 59 s.", "Its runs, timed or not, include those on the perfect crystal, and any on an element, but not those behind its hull of competing phases."]}}